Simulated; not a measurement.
{"step": "CH2C(O)CHC(CH2)O* + O* → CH2C(O)CHC(CH)O* + OH*", "face": "Ru(10-11)", "about": "Part of a network of reactions for the thermal atomic layer deposition of Ru on itself. The slab was cut from the crystal at rev-vdW-DF2's lattice (a = 2.711, c = 4.276 Å), and is 6.5 Å thick, with its lowest 50% of atoms held. In rev-vdW-DF2 its surface energy is 10% above that of the lowest face that was tried, (0001). In rev-vdW-DF2's tests of this slab with Cl, CO and an adatom, a finer k-mesh than the energies' moved an energy of adsorption by up to 0.02 eV (1.0%), a wider cell (where the site was the same) by 0.008 eV (0.4%), and more held layers by 0.09 eV (4.8%), where the percentages are of those energies' mean size.", "method": "Plane-wave PAW DFT in our DFT code. rev-vdW-DF2 made the structures and vibrations, from starts that learned potentials proposed, and r²SCAN+rVV10, optB88-vdW and RPBE are single points on those structures. optB88-vdW is close kin to rev-vdW-DF2, so their agreement shows little, and RPBE has no dispersion, so it binds large fragments too weakly. A star marks what is adsorbed. Each fragment is alone in its cell on a clean face, where a film that grows is crowded and rough. Energies are electronic, with no zero-point energy unless they say so. The slab is Ru56, with its lowest 28 atoms held, in a cell of 0.93 nm² by 22.5 Å, with a dipole correction. Its k-mesh is 2×2 shifted for structures and 3×3 for energies, which are extrapolated from a Gaussian smearing of 0.2 eV. Each energy had a search for lower electronic states. rev-vdW-DF2's also tested for a magnet, and the other methods have spin only where it found one. Wavenumbers are with the slab held still, so by the reduced mass the stretch of a bond to one of its atoms is too low, by up to about half where that atom is much the lighter. Reactants and products are each at their lowest found, and apart, from runs that aren't among those timed here. Atoms count as bonded within 1.22 times the sum of their covalent radii plus 0.1 Å, and hollows of different stacking aren't told apart.", "search": "The learned potential PET-MAD began 18 scans and 40 guesses with the bonds half made, and refined the lowest, which it also tried at 24 other places. Another learned potential climbed from 32 copies of the lowest tops. DFT tried 4 of the lowest paths, and a lower one may exist. Moves between sites and conformers are taken to be faster than the step. One calculator jumped between all these structures, which is the likely cause of any warning on its trajectory's energy.", "known_errors": ["Against 15 barriers of small molecules on Ru, Rh, Ir and NiAl, derived from measurements (three are those of functionals that match molecular beams, one of them RPBE), the mean absolute error was 0.41 eV (46% of the mean size) in rev-vdW-DF2, 0.50 (55%) in r²SCAN+rVV10, 0.35 (39%) in optB88-vdW and 0.16 (18%) in RPBE. On average rev-vdW-DF2 put the 7 from the gas 0.56 eV (77%) too low, the 5 splittings on the surface 0.29 eV (31%) too low and the 3 recombinations 0.28 eV (22%) too high. In rev-vdW-DF2, 29 differences between them of over 0.2 eV (0.87 on average) were 58% off, and 86% had the right sign. So rev-vdW-DF2 missed our pass mark (0.2 eV and 25%, with differences under 50% off and 85% right in sign). RPBE met it. Trends between faces are barely tested. No measured case had a halogen, a precursor or a large ligand, or was on Mo or a silicide.", "A random 162 steps were searched again on PET-MAD alone, about three times as hard and from another seed. In rev-vdW-DF2 its top was over 0.1 eV lower (about 14% of a typical barrier) in 24, and that much higher in 11. Only 10 of the lower ones were converged saddles that lead to the products, and those were at most 0.5 eV lower.", "As a test of the program alone, VASP made r²SCAN+rVV10 single points on the same structures for 1099 steps of smaller fragments without spin. Its barriers differed from our DFT code's by a mean 0.004 eV (0.6% of their mean size), and by at most 0.03."], "outcome": "The top is a saddle that was converged on DFT's forces, with a negative curvature along its mode. DFT relaxations from its two sides gave the structures before and after it. Those could stop at 0.05 eV/Å, so either may be a shelf and no true minimum.", "top_above_the_reactants_eV": {"rev-vdW-DF2": 1.78, "r²SCAN+rVV10": 1.86, "optB88-vdW": 1.81, "RPBE": 1.84, "range": "0.08 eV, 4% of their mean size (0.08 eV without RPBE)"}, "reaction_energy_eV": {"rev-vdW-DF2": 0.72, "r²SCAN+rVV10": 0.68, "optB88-vdW": 0.83, "RPBE": 0.94, "range": "0.26 eV, 33% of their mean size (0.15 eV without RPBE)", "signs": "agree"}, "rates": {"about": "By transition-state theory, at kT/h over the highest in free energy of the top and the two sides, with no tunnelling, diffusion or count of equivalent paths. Where two fragments meet, a constant is per site, and is to be multiplied by both coverages. The adsorbate's atoms vibrate harmonically on a rigid slab, with imaginary modes and those under 50 cm⁻¹ raised to that, which understates the entropy of what is loosely bound.", "°C": [200, 300, 400], "forward": {"rev-vdW-DF2_zero_point_change_to_the_top_eV": -0.16, "rev-vdW-DF2_prefactor_over_the_top_at_300_°C_per_s": "6.8e+12", "log10_rate_constant_per_s": {"rev-vdW-DF2": [-4.5, -1.4, 0.7], "r²SCAN+rVV10": [-5.4, -2.1, 0.1], "optB88-vdW": [-4.8, -1.7, 0.5], "RPBE": [-5.1, -1.9, 0.3], "range": [0.9, 0.7, 0.6], "range_without_RPBE": [0.9, 0.7, 0.6]}}, "backward": {"rev-vdW-DF2_zero_point_change_to_the_top_eV": -0.08, "rev-vdW-DF2_prefactor_over_the_top_at_300_°C_per_s": "3.6e+12", "log10_rate_constant_per_s": {"rev-vdW-DF2": [2.2, 4.0, 5.3], "r²SCAN+rVV10": [0.9, 2.9, 4.3], "optB88-vdW": [3.0, 4.7, 5.9], "RPBE": [3.9, 5.4, 6.5], "range": [3.0, 2.5, 2.2], "range_without_RPBE": [2.1, 1.8, 1.6]}}}, "in_rev-vdW-DF2": {"apart": {"CH2C(O)CHC(CH2)O*": "C to 1 Ru (×4); O to 1 Ru; O to 2 Ru", "O*": "O to 3 Ru", "CH2C(O)CHC(CH)O*": "C to 2 Ru (×2); O to 1 Ru; C to 1 Ru (×3); O to 2 Ru", "OH*": "O to 3 Ru"}, "along_the_path": {"before": {"eV_against_the_top_on_the_structures_mesh": -1.66, "parting_C9–H11_Å": 1.09, "forming_H11–O13_Å": 2.87, "bonded": "C to 1 Ru (×4); O to 1 Ru; O to 2 Ru; O to 3 Ru"}, "top": {"eV_against_the_top_on_the_structures_mesh": 0.0, "parting_C9–H11_Å": 1.57, "forming_H11–O13_Å": 1.12, "bonded": "C to 1 Ru (×3); O to 1 Ru; C to 2 Ru; O to 2 Ru (×2)"}, "after": {"eV_against_the_top_on_the_structures_mesh": -0.16, "parting_C9–H11_Å": 2.23, "forming_H11–O13_Å": 0.98, "bonded": "C to 1 Ru (×3); O to 1 Ru; C to 2 Ru; O to 2 Ru (×2)"}}, "at_the_top": {"bonds_to_the_slab_Å": {"C1–Ru(s)": [2.19], "O5–Ru(s)": [2.02], "C6–Ru(s)": [2.17], "C8–Ru(s)": [2.46, 2.53], "C9–Ru(s)": [2.02], "O12–Ru(s)": [2.1, 2.14], "O13–Ru(s)": [1.98, 2.07]}, "own_bonds_Å": {"C1–C4": 1.44, "C4–O5": 1.32, "C4–C6": 1.46, "C6–C8": 1.46, "C8–C9": 1.44, "C8–O12": 1.38}, "bader_charge_e": -1.82, "bader_charges_e": {"C1": -0.16, "C4": 0.62, "O5": -1.04, "C6": -0.13, "C8": 0.43, "C9": -0.33, "O12": -0.99, "O13": -0.94}, "work_function_eV": {"clean": 5.2, "with_it": 4.93}, "d_band_centre_of_the_bonded_atoms_when_clean_eV": -1.38, "largest_move_of_a_slab_atom_Å": 0.14, "wavenumbers_cm-1": "938i 136 152 189 234 285 324 331 339 385 413 420 450 510 540 569 608 634 648 686 764 784 844 888 908 966 986 1042 1087 1189 1255 1304 1361 1415 1440 3009 3040 3049 3092", "structure_Å": "C1 0.00 0.00 2.24; H2 -0.61 0.81 2.64; H3 1.02 -0.05 2.64; C4 -0.65 -1.27 2.07; O5 0.07 -2.38 2.03; C6 -2.10 -1.35 1.93; H7 -2.69 -0.54 2.36; C8 -2.80 -2.61 1.72; C9 -2.27 -3.95 1.77; H10 -1.44 -4.16 2.45; H11 -3.47 -4.96 1.79; O12 -4.16 -2.47 1.55; O13 -4.49 -5.36 1.55; Ru(s) 0.19 0.21 0.07; Ru(s) 0.25 -2.60 0.04; Ru(s) -2.09 -1.18 -0.24; Ru(s) -2.12 -3.95 -0.24; Ru(s) -4.76 -1.13 0.05; Ru(s) -4.83 -3.91 0.12; Ru(s) -4.73 -6.66 0.08"}}, "run_times": ["a search for a fragment's poses with the learned potential PET-MAD (68 atoms): 580 s on 16 vCPUs (AMD EPYC).", "a search for a step's saddles with the learned potential PET-MAD (69 atoms): 456 s on 16 vCPUs (AMD EPYC).", "rev-vdW-DF2 search for a saddle and its ends in our DFT code, with the learned potential PET-MAD choosing the steps, 2 runs (69 atoms): 393 to 529 s each on 16 vCPUs (AMD EPYC, Intel Xeon).", "rev-vdW-DF2 relaxation of a slab in our DFT code (56 atoms): 27 s on 16 vCPUs (AMD EPYC).", "rev-vdW-DF2 single point on a slab in our DFT code, with a search for lower electronic states, 3 runs (56 to 69 atoms): 19 to 304 s each on 16 vCPUs (AMD EPYC, Intel Xeon).", "r²SCAN+rVV10 single point on a slab in our DFT code, with a search for lower electronic states, 2 runs (56 to 69 atoms): 134 to 230 s each on 16 vCPUs (AMD EPYC, Intel Xeon).", "optB88-vdW single point on a slab in our DFT code, with a search for lower electronic states, 2 runs (56 to 69 atoms): 41 to 45 s each on 16 vCPUs (AMD EPYC).", "RPBE single point on a slab in our DFT code, with a search for lower electronic states, 2 runs (56 to 69 atoms): 65 to 100 s each on 16 vCPUs (Intel Xeon).", "searches for saddles and their ends with a learned potential, and not DFT (69 atoms): 18 s on one shared H100.", "rev-vdW-DF2 force constants of an adsorbate by finite differences in our DFT code, 3 runs (69 atoms): 358 to 905 s each on 16 vCPUs (AMD EPYC, Intel Xeon)."]}